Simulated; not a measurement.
{"formula": "RbAgF3", "space_group": "I4/mcm", "property": "Seebeck coefficient against doping and temperature", "of": {"carriers": "electrons"}, "method": {"name": "Boltzmann equation at a constant relaxation time, on r²SCAN's bands with spin–orbit coupling", "program": "The DFT code and BoltzTraP2 26.3.1", "known_error": "In our tests on six undoped semimetals at 300 K, it had the wrong sign in four, and missed the measured coefficients by 9 to 177 μV/K. In later tests with the DFT code on ScAs and WSi₂, whose bands overlap by over 1 eV, it had the right signs, and missed their small coefficients by up to 7 μV/K. Our only test on a doped crystal whose bands overlap by over 0.1 eV in r²SCAN was Cu₃SbSe₄, which is really a semiconductor, and there it missed measured coefficients by up to 340 μV/K."}, "notes": ["Each mass is that of one parabolic band with as many electrons and the same conductivity or Seebeck coefficient. Those are of the electrons alone, and count the undoped crystal's own among them.", "The values without an axis are for grains of all orientations side by side.", "While one sign of carrier conducts, the coefficient depends on how the relaxation time changes with energy, and not on its length. The second set of values has scattering in proportion to the density of states, which in doped crystals missed measurements by more, nearly always falling short, and sometimes had the wrong sign. Among undoped semimetals it had the measured sign in CoSi, NbP, NbAs, TaAs and ScAs, but on r²SCAN's bands not in Fe₂VAl.", "Doping only moves the Fermi level in the static crystal's bands, which is crude at 10²¹ per cm³. Phonon drag and polarons are left out, and whether the crystal can be so doped or so heated isn't calculated."], "caution": "Some of these results are doubtful; see the notes after them.", "structure": {"cell": {"a": 6.179, "c": 8.664}, "sites": [["Rb", "4a", 0, 0, 0.25], ["Ag", "4d", 0, 0.5, 0], ["F", "4b", 0, 0.5, 0.25], ["F", "8h", 0.2415, 0.7415, 0]], "relaxed_in": "r²SCAN", "starting_structure": "a measured one from the Crystallography Open Database"}, "values": {"net_doping_per_cm3": [1e+18, 1e+19, 1e+20, 1e+21], "seebeck_coefficient_microvolt_per_K": {"300 K": [-9, -9, -9, -5], "600 K": [-8, -8, -9, -7], "900 K": [-2, -2, -3, -3]}, "seebeck_coefficient_with_scattering_by_density_of_states_microvolt_per_K": {"300 K": [12, 12, 12, 15], "600 K": [24, 24, 24, 24], "900 K": [25, 25, 26, 29]}, "seebeck_coefficient_by_axis_microvolt_per_K": {"a": {"300 K": [-5, -5, -5, -8], "600 K": [-7, -7, -7, -11], "900 K": [-1, -1, -2, -6]}, "c": {"300 K": [-14, -14, -13, -2], "600 K": [-11, -11, -10, -3], "900 K": [-3, -3, -3, 1]}}, "conductivity_over_relaxation_time_1e18_per_ohm_m_s": {"300 K": [130, 130, 130, 140], "600 K": [130, 130, 130, 140], "900 K": [130, 130, 130, 140]}, "conductivity_over_relaxation_time_by_axis_1e18_per_ohm_m_s": {"a": {"300 K": [100, 100, 100, 110], "600 K": [110, 110, 110, 110], "900 K": [110, 110, 110, 110]}, "c": {"300 K": [190, 190, 190, 210], "600 K": [190, 190, 190, 200], "900 K": [180, 180, 180, 190]}}, "undoped_seebeck_coefficient_microvolt_per_K": {"300 K": -9, "600 K": -8, "900 K": -2}, "undoped_seebeck_coefficient_with_scattering_by_density_of_states_microvolt_per_K": {"300 K": 12, "600 K": 24, "900 K": 25}, "undoped_seebeck_coefficient_by_axis_microvolt_per_K": {"a": {"300 K": -5, "600 K": -7, "900 K": -1}, "c": {"300 K": -14, "600 K": -11, "900 K": -3}}, "undoped_conductivity_over_relaxation_time_1e18_per_ohm_m_s": {"300 K": 130, "600 K": 130, "900 K": 130}, "undoped_conductivity_over_relaxation_time_by_axis_1e18_per_ohm_m_s": {"a": {"300 K": 100, "600 K": 110, "900 K": 110}, "c": {"300 K": 190, "600 K": 190, "900 K": 180}}, "undoped_carriers_of_each_sign_per_cm3": {"300 K": 1.3e+21, "600 K": 1.4e+21, "900 K": 1.5e+21}, "fermi_level_above_the_conduction_band_bottom_eV": {"300 K": [0.45, 0.45, 0.45, 0.51], "600 K": [0.44, 0.44, 0.44, 0.5], "900 K": [0.43, 0.43, 0.43, 0.5]}, "conductivity_mass_in_electron_masses": {"300 K": [0.48, 0.48, 0.49, 0.62], "600 K": [0.54, 0.54, 0.56, 0.67], "900 K": [0.63, 0.63, 0.64, 0.76]}, "seebeck_mass_in_electron_masses": {"300 K": [1.3, 1.3, 1.3, 0.91], "600 K": [1.2, 1.2, 1.2, 1.0], "900 K": [1.1, 1.1, 1.1, 0.95]}, "highest_power_factor_over_relaxation_time_1e10_W_per_m_K2_s": {"300 K": 1.2, "600 K": 1.1, "900 K": 0.15}, "doping_at_that_power_factor_per_cm3": {"300 K": 1e+17, "600 K": 3e+20, "900 K": 6e+20}, "seebeck_coefficient_at_that_power_factor_microvolt_per_K": {"300 K": -9, "600 K": -9, "900 K": -3}, "overlap_of_these_bands_eV": 1.05}, "ground_state": {"method": "r²SCAN", "program": "dft", "energy_above_hull_meV_per_atom": 0, "magnetic_order": "none"}, "notes_on_the_results": {"notes": ["The undoped crystal's own electrons and holes change the coefficient by 10 μV/K or more up to 10²¹ per cm³ at 300 K, up to 10²¹ at 600 K and up to 10²¹ at 900 K, and the second set's often at heavier doping and lower temperature too. Those values hang on the overlap, and on giving electrons and holes the same relaxation time. r²SCAN can close a real gap. HSE06 gives these bands no gap.", "The bands have an overlap of 1.05 eV, against an overlap of 1.06 eV without spin–orbit coupling. A narrow gap or an overlap can change much with the method, and these results with it.", "Within 0.3 eV of their bottom, the conduction bands have minima at the zone-boundary point k = (0.5, 0, 0.5) (4 valleys). Here k is in the reciprocal axes of the conventional cell. Valleys with a barrier of under 15 meV between them count as one.", "BoltzTraP2 interpolated the bands from 689 k-points that symmetry leaves distinct, and misses further points in and around the overlap by about 5 meV.", "If the real crystal has a gap, even HSE06 may leave it too narrow or closed, since the structure was relaxed without one, which can move the bonds that set it.", "The undoped values hang on the overlap, and the coefficient above all on the assumption that electrons and holes have the same relaxation time. At 300, 600 and 900 K the two sets disagree even in its sign, so the bands alone don't settle it.", "The highest power factor is sought among the dopings of 10¹⁷ to 10²¹ per cm³ that give the coefficient the carriers' own sign, and leave the Fermi level within 0.5 eV of the overlap. At 300 K it is still rising at one of those limits. At 300, 600 and 900 K its coefficient is under 100 μV/K in size, so the carriers' own conduction of heat would leave a poor thermoelectric.", "The remaining notes are on the crystal's structure and ground state.", "By the formula's charges, there are holes on its Ag or its anions, which r²SCAN may spread too far. So the real crystal may have moments or a gap, as most other salts with such holes do in our calculations."]}, "run_times": {"this_property": ["r²SCAN+SOC single point with band energies, 4 runs (10 atoms, 7×7×7 k-mesh): from 25 s (bands at 30 k-points) to 49 s (bands at 265 k-points) on 16 vCPUs, summing to 2.7 min.", "BoltzTraP2, band interpolation and Boltzmann transport (10 atoms, 4 bands, 689 irreducible k-points): 15 s on 4 vCPUs (AMD EPYC).", "BoltzTraP2, band interpolation and search for valleys (10 atoms, 4 bands, 689 irreducible k-points): 14 s on 4 vCPUs (AMD EPYC).", "Together these used 45 vCPU-minutes."]}}